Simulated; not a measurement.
{"formula": "NiNb3S6", "space_group": "P6_322", "property": "surface energy and work function", "of": {"face": "(0 0 0 1)", "terminations": ["Ni, with 3 S at 1.44 Å beneath it as cut", "3 S, with 3 Nb at 1.56 Å beneath it as cut"]}, "method": {"name": "r²SCAN on a slab", "program": "dft", "known_error": "In our r²SCAN tests on four faces of Fe and Ni, work functions were 0.25 to 1.0 eV too low, and Fe's mean surface energy matched measurement; other magnets' are untested."}, "notes": ["Those differ slightly, which adds to the error of any difference between the runs, and can by itself fail a check.", "The slab was started in the crystal's magnetic order, and no other was tried at the face.", "The surface stress is rough: in our test on one face of a metal, it went from 0.8 to 1.9 N/m with the mesh and the thickness.", "The moments are sizes, for each element's outermost atoms, however deep those lie. Each is within a sphere whose radius is about 0.4 of its atom's shortest bond, so a change in that bond at the face changes the value by that alone.", "The cut breaks 10.3 Ni–S (2.40 to 2.41 Å) and 3.4 Ni–Nb (3.03 Å) bonds per nm², for the two new faces together.", "The slab's two sides differ, so its energy and stress are their means, and any pair of numbers is in the order of the terminations.", "The slab is bare and stoichiometric. A learned potential (PET-OMat) chose its cut and starting positions, from which r²SCAN relaxed it, with its middle held. A reconstruction may have been missed, and no other thickness was tried.", "The remaining notes are on the crystal's structure and ground state.", "Without a U, r²SCAN can turn an insulating sulfide or selenide with moments into a metal, as r²SCAN did GaV₄S₈ in our tests, though most such metals had no gap in HSE06 either.", "r²SCAN can give a metal moments that are too large, or that the real one lacks, and can choose the wrong order."], "values": {"mean_surface_energy_J_per_m2": 0.59, "work_function_eV": [4.1, 6.15], "mean_tensile_surface_stress_averaged_over_directions_N_per_m": -0.2, "outer_atoms_move_out_from_slab_middle_A": [{"Ni": -0.45}, {"S": -0.01}], "moment_within_spheres_of_topmost_atoms_μB": [{"Ni": 0.69}, {"Ni": 1.19}], "their_moment_within_spheres_in_the_crystal_μB": [{"Ni": 1.22}, {"Ni": 1.22}]}, "structure": {"cell": {"a": 5.801, "c": 11.974}, "sites": [["Ni", "2c", "1/3", "2/3", 0.25], ["Nb", "2a", 0, 0, 0], ["Nb", "4f", "1/3", "2/3", 0.5032], ["S", "12i", -0.0022, 0.3321, 0.6301]], "relaxed_in": "r²SCAN", "starting_structure": "a measured one from the Crystallography Open Database", "slab": {"atoms": 40, "thickness_A": 12.0, "surface_cell": {"a": 5.8, "b": 10.06, "gamma": 90.0}}}, "ground_state": {"method": "r²SCAN", "program": "dft", "energy_above_hull_meV_per_atom": 0, "magnetic_order": "antiferromagnetic"}, "notes_on_the_results": {"notes": ["Another cut of this face gives 0.54 J/m²."]}, "run_times": {"this_property": ["The learned potential PET-OMat, first guess at the structure, which DFT may not use (40 atoms): 10 s on 4 vCPUs (AMD EPYC).", "The learned potential PET-OMat, screening and relaxations of candidate slabs, 5 runs: from 10 s (at most 96 atoms) to 3.8 min (at most 96 atoms, 5 faces) on 16 vCPUs, summing to 9.3 min.", "r²SCAN relaxation in a fixed cell, 3 runs (28 k-points, spin-polarised, cell with vacuum): from 3.4 min (40 atoms, 5 steps) to 6.9 min (80 atoms, 6 steps) on 16 vCPUs (AMD EPYC), summing to 15 min.", "r²SCAN relaxation in a fixed cell, 2 runs (120 atoms, 12 k-points, spin-polarised, cell with vacuum): 8.3 min (6 steps) and 23 min (11 steps) on 32 vCPUs (AMD EPYC).", "r²SCAN single point, 5 runs (spin-polarised): from 2.7 min (40 atoms, 60 k-points, cell with vacuum) to 12 min (40 atoms, 360 k-points) on 16 vCPUs (AMD EPYC), summing to 30 min.", "r²SCAN single point, 4 runs (spin-polarised): from 6.1 min (80 atoms, 50 k-points, cell with vacuum) to 29 min (120 atoms, 25 k-points, cell with vacuum) on 32 vCPUs, summing to 58 min.", "r²SCAN relaxation in a fixed cell (80 atoms, 28 k-points, spin-polarised, cell with vacuum, 7 steps): 3.7 h on 16 vCPUs (AMD EPYC).", "Together these used 121 vCPU-hours.", "These runs were for 6 cuts of its faces together."]}}